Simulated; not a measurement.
{"formula": "NbNiRuZn", "space_group": "F-43m", "property": "orbital make-up of the electronic states", "method": {"name": "r²SCAN, with Löwdin's projections of the states", "program": "our DFT code", "known_error": "In our tests on 61 crystals, our DFT code and VASP agreed within 0.05 eV on a centre and 1 point on a share nine times in ten, but another choice of orbitals often changes a share by 10 to 60% of itself, and typically moves a centre by 0.1 eV, or by 0.3 for an early metal's d and 0.7 for a metal's p."}, "notes": ["Our DFT code projects the states on free atoms' orbitals, made orthogonal by Löwdin's method, and our own script averages over energy, so counts and shares are approximate.", "A shell's centre is the mean energy of the middle 80% of its filled states, over all its element's atoms, and its marks are the means around their 10% and 90% points. Its count includes its share of the bonds, so a formally empty shell has one too.", "In our tests against measurement (in arXiv:1505.05245 and arXiv:2007.11150), r²SCAN put the d states of Zn and Cd 1.6 to 3.2 eV too high.", "Energies are from the Fermi level, and states are counted down to −12 eV, or −17 for Nb 4d and Zn 3d. A shell may have gaps between its marks, so its centre is a mean and needn't be a level. Weight in a distant band can pull a mark far out, and the centre too.", "Densities of states are of both spins, and are converged to about 5%, except beside narrow peaks and in dips. Those at the Fermi level are averaged over about 0.1 eV, so beside a steep edge they take in its tail.", "The rest of the states lies in shells that aren't named, such as most elements' outer s, or in no orbital, as between the atoms. Most metals' empty p shells aren't projected on, so their neighbours' counts and shares take in part of that weight."], "caution": "The crystal's structure or ground state is in some doubt; see the notes after the results.", "structure": {"cell": {"a": 6.057}, "sites": [["Nb", "4a", 0, 0, 0], ["Ni", "4c", 0.25, 0.25, 0.25], ["Ru", "4d", 0.75, 0.75, 0.75], ["Zn", "4b", 0.5, 0.5, 0.5]], "relaxed_in": "r²SCAN", "starting_structure": "a calculated one from the Open Quantum Materials Database"}, "values": {"filled_shells": {"Nb 4d": {"electrons_per_atom": 4.3, "centre_eV": -3.18, "lower_mark_eV": -5.8, "upper_mark_eV": -0.9}, "Ni 3d": {"electrons_per_atom": 8.8, "centre_eV": -2.58, "lower_mark_eV": -3.9, "upper_mark_eV": -1.3}, "Ru 4d": {"electrons_per_atom": 7.5, "centre_eV": -2.76, "lower_mark_eV": -5.1, "upper_mark_eV": -1.3}, "Zn 3d": {"electrons_per_atom": 9.9, "centre_eV": -7.37, "lower_mark_eV": -7.5, "upper_mark_eV": -6.8}}, "states_at_the_fermi_level_per_eV_per_atom": 0.63, "mean_states_per_eV_per_atom_in_ranges_from_the_fermi_level": {"−1.5 to 0 eV": 0.58, "−0.3 to 0 eV": 0.47, "0 to 0.3 eV": 0.89, "0 to 1.5 eV": 0.62}, "shares_at_the_fermi_level_percent": {"Nb 4d": 35, "Ni 3d": 31, "Ru 4d": 20, "Zn 3d": 1, "the rest": 14}, "states_at_the_fermi_level_per_eV_per_atom_of_its_element": {"Nb 4d": 0.87, "Ni 3d": 0.79, "Ru 4d": 0.51, "Zn 3d": 0.015}}, "ground_state": {"method": "r²SCAN", "program": "our DFT code", "energy_above_hull_meV_per_atom": 72, "magnetic_order": "ferromagnetic"}, "notes_on_the_results": {"notes": ["Within 1.5 eV of the Fermi level the density of states, per eV and atom and averaged over about 0.1 eV, is highest (1.44) at the lower end of that range. Within 1.5 eV of the Fermi level it is lowest (0.094) at +1.05 eV.", "The remaining notes are on the crystal's structure and ground state.", "DFT often gives a metal weak moments that the real one lacks, so this one's may not be real."]}, "run_times": {"this_property": ["Our DFT code, r²SCAN single point with density of states (4 atoms, 10×10×10 k-mesh, 19×19×19 k-mesh for the density of states, spin-polarised): 77 s on 4 vCPUs (Intel Xeon)."]}}